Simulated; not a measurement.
{"formula": "BaMgBiF", "space_group": "P4/nmm", "property": "point defect", "of": {"defect": "F on Bi's site"}, "method": {"name": "HSE06 supercell at one k-point, with the atoms held where r²SCAN+rVV10 left them after a search in PBEsol, and corrected for its size", "program": "VASP 6.6.1, with our DFT code for the band gap and the permittivities, and pydefect 0.10.1 for the correction"}, "notes": ["Charges from +2 to 0 were calculated, in a supercell of 48 atoms whose images lie 10.4 Å apart. There, at one mean-value k-point, away from Γ, VASP relaxed ten defect structures with PBEsol, and then, with r²SCAN+rVV10, the best at each charge that the defect held. A relaxation stops, often at its first step in the second functional, once it is predicted to gain under 4 meV more in the first or 8 meV in the second, and that gain is counted. One that runs out of steps may have up to 50 meV left. The size correction (after Kumagai and Oba) uses a static permittivity of 14.4 to 15.7 by axis.", "Only the nearest neighbours are listed, so longer bonds may be left out.", "The remaining notes are on the crystal's structure and ground state.", "Without spin–orbit coupling, the gap in r²SCAN+rVV10 of a compound of Pb, Bi or Po can be far wider than the real one, as it is in PbTe and Bi₂Te₃.", "With spin–orbit coupling a gap in r²SCAN+rVV10 is usually too narrow, so it needn't be nearer the real one than the gap without."], "caution": "Some of these results are doubtful; see the notes after them.", "structure": {"origin_choice": 2, "cell": {"a": 4.656, "c": 9.748}, "sites": [["Ba", "2c", 0.25, 0.25, 0.3655], ["Mg", "2a", 0.75, 0.25, 0], ["Bi", "2c", 0.25, 0.25, 0.8156], ["F", "2b", 0.75, 0.25, 0.5]], "relaxed_in": "r²SCAN+rVV10", "starting_structure": "a calculated one, made by putting other elements into a structure from the Materials Project or the Crystallography Open Database and relaxing it with the learned potential PET-OMat"}, "values": {"host_band_gap_eV": 1.5, "stable_charges": [2, 1, 0], "further_charges_may_be_stable": true, "transition_levels": [{"charges": "+2/+1", "above_valence_band_eV": 0.45, "below_conduction_band_eV": 1.05}, {"charges": "+1/0", "above_valence_band_eV": 0.72, "below_conduction_band_eV": 0.78}]}, "ground_state": {"method": "r²SCAN+rVV10", "program": "our DFT code", "energy_above_hull_meV_per_atom": 0, "magnetic_order": "none"}, "notes_on_the_results": {"notes": ["VASP then ran HSE06 on three of the defect's structures and on the perfect cell, with the atoms held. Those are the states that were stable in r²SCAN or might become so, and the hybrid hasn't tested any other charge. The valence-band top is the perfect cell's highest level, moved by r²SCAN's step from its k-point to the true top, and the gap of 1.5 eV is HSE06's by our DFT code. These values leave out spin–orbit coupling, which narrows the ground state's gap by 0.56 eV.", "As the Fermi level rises through the gap, the defect's charge goes from +2 to +1, then 0. (+2/+1) lies 0.45 eV above the valence-band top and 1.05 eV below the conduction-band bottom. (+1/0) lies 0.72 eV above the valence-band top and 0.78 eV below the conduction-band bottom. No negative state was found to be stable in the gap.", "Counting from the valence-band top, the study from r²SCAN+rVV10's energies, in the same gap, has (+2/+1) at 0.34 eV; (+1/0) at 0.74 eV.", "At a charge of +2, it has 2 Mg at 1.97 Å and 1 Ba at 3.38 Å, where Bi had 4 Mg at 2.94 Å and 4 Ba at 3.74 Å (of which 3 Ba are now 4.32 to 5.15 Å away and 2 Mg are now 3.53 to 3.62 Å away), and lies 1.3 Å off the site. At a charge of +1, with one unpaired electron and 59% of the atoms' spin on three Bi and two Mg, it has 2 Mg at 1.98 Å and 1 Ba at 2.83 Å, where Bi had 4 Mg at 2.94 Å and 4 Ba at 3.74 Å (of which 3 Ba are now 4.26 to 5.33 Å away and 2 Mg are now 3.80 to 3.83 Å away), and lies 1.6 Å off the site. At a charge of 0, it has 2 Mg at 1.97 to 2.00 Å and 1 Ba at 2.67 Å, where Bi had 4 Mg at 2.94 Å and 4 Ba at 3.74 Å (of which 3 Ba are now 4.30 to 5.44 Å away and 2 Mg are now 3.88 Å away), and lies 1.7 Å off the site.", "No run was made at a negative charge, since the search stops where PBEsol shows no level of the defect's own for more electrons, so such a state isn't ruled out."], "on_the_method": {"known_error": "This sort of defect wasn't checked systematically, but donors' levels deeper than 0.1 eV were 0.3 eV from measured ones on average, and anion vacancies' 0.5 eV."}}, "run_times": {"this_property": ["Our DFT code, r²SCAN single point, 2 runs (8 atoms): 9 s (75 k-points) and 16 s (192 k-points) on 4 vCPUs (AMD EPYC).", "Our DFT code, r²SCAN single point with band energies, 2 runs (8 atoms, 75 k-points): 7 s (bands at 3 k-points) and 25 s (bands at 58 k-points) on 4 vCPUs (AMD EPYC).", "Our DFT code, HSE06 single point (8 atoms, 64 k-points): 24 s on 16 vCPUs (AMD EPYC).", "Our DFT code, r²SCAN single point with band energies (8 atoms, 147 k-points, bands at 4 k-points): 11 s on 4 vCPUs (AMD EPYC).", "Our DFT code, r²SCAN DFPT Γ-point phonons, permittivity and Born charges with their ground state (8 atoms, 100 k-points, 500-point k-mesh for the density and further k-points of its own for the field's response): 59 s on 16 vCPUs (AMD EPYC).", "pydefect, finite-size charge corrections, 10 runs: 2 to 3 s each on 4 vCPUs, summing to 21 s.", "Its runs, timed or not, include those on the perfect crystal, and the semilocal search for the defect's structures."]}}